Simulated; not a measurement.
{"formula": "Sr3Cr2O8", "space_group": "P-1", "property": "electric field gradients and quadrupole couplings", "method": {"name": "r²SCAN+U (U = 1 eV on Cr)", "program": "dft", "known_error": "In our tests on 74 crystals, none a known magnet or with a U, 83 quadrupole couplings lay typically 10% from the measured ones, but small ones can be far off, and in four salts with nearly degenerate d orbitals Fe's Mössbauer splittings were mostly 1.6 to 3 times too large."}, "notes": ["The gradients are for atoms at rest. Vzz is the tensor's principal value of largest size. A coupling is the size of eQVzz/h, for the isotope's tabulated quadrupole moment Q (Stone, IAEA, INDC(NDS)-0833, 2021). A site's number counts its element's sites in the structure's order.", "The gradients are those of the magnetic state, whose order, uneven filling of the orbitals or slight distortion can give a site a gradient or an asymmetry that the structure's symmetry forbids. Where it makes a site's atoms differ, the largest is given. An NQR line leaves out the hyperfine field of that order, which would split it.", "The remaining notes are on the crystal's structure and ground state.", "r²SCAN+U can choose the wrong magnetic order, or give one to a crystal that really has none."], "caution": "The crystal's structure or ground state is in some doubt; see the notes after the results.", "structure": {"cell": {"a": 5.575, "b": 7.423, "c": 9.314, "alpha": 69.55, "beta": 89.89, "gamma": 89.78}, "sites": [["Sr", "2i", 0.2051, 0.2482, 0.2522], ["Sr", "2i", 0.2474, 0.6605, 0.4447], ["Sr", "2i", 0.25, 0.8483, 0.0409], ["Cr", "2i", 0.2603, 0.0633, 0.6541], ["Cr", "2i", 0.2608, 0.4405, 0.8421], ["O", "2i", 0.0117, 0.0492, 0.7657], ["O", "2i", 0.0372, 0.4741, 0.7105], ["O", "2i", 0.2177, 0.6144, 0.9158], ["O", "2i", 0.2235, 0.8973, 0.5719], ["O", "2i", 0.2452, 0.2188, 0.9815], ["O", "2i", 0.2873, 0.286, 0.5177], ["O", "2i", 0.4666, 0.5498, 0.2415], ["O", "2i", 0.4925, 0.97, 0.2334]], "relaxed_in": "r²SCAN+U (U = 1 eV on Cr)", "starting_structure": "a calculated one from the Alexandria database"}, "values": {"sites": {"Sr1": {"Vzz_1e21_V_per_m2": -10.6, "asymmetry": 0.11, "isotope": "87Sr", "quadrupole_coupling_size_MHz": 78.1, "highest_NQR_line_MHz": 13.0}, "Sr2": {"Vzz_1e21_V_per_m2": -7.07, "asymmetry": 0.38, "isotope": "87Sr", "quadrupole_coupling_size_MHz": 52.2, "highest_NQR_line_MHz": 8.59}, "Sr3": {"Vzz_1e21_V_per_m2": -8.0, "asymmetry": 0.52, "isotope": "87Sr", "quadrupole_coupling_size_MHz": 59.0, "highest_NQR_line_MHz": 9.62}, "Cr1": {"Vzz_1e21_V_per_m2": 8.15, "asymmetry": 0.34, "isotope": "53Cr", "quadrupole_coupling_size_MHz": 29.6, "highest_NQR_line_MHz": 15.1}, "Cr2": {"Vzz_1e21_V_per_m2": 7.66, "asymmetry": 0.54, "isotope": "53Cr", "quadrupole_coupling_size_MHz": 27.8, "highest_NQR_line_MHz": 14.6}, "O1": {"Vzz_1e21_V_per_m2": 4.22, "asymmetry": 0.55, "Vzz_axis": "towards a neighbouring Cr", "isotope": "17O", "quadrupole_coupling_size_MHz": 2.61, "highest_NQR_line_MHz": 0.744}, "O2": {"Vzz_1e21_V_per_m2": 4.19, "asymmetry": 0.61, "Vzz_axis": "towards a neighbouring Cr", "isotope": "17O", "quadrupole_coupling_size_MHz": 2.59, "highest_NQR_line_MHz": 0.732}, "O3": {"Vzz_1e21_V_per_m2": -4.53, "asymmetry": 0.54, "Vzz_axis": "at 89° to its shortest bond (to Cr)", "isotope": "17O", "quadrupole_coupling_size_MHz": 2.8, "highest_NQR_line_MHz": 0.8}, "O4": {"Vzz_1e21_V_per_m2": -4.51, "asymmetry": 0.48, "Vzz_axis": "at 88° to its shortest bond (to Cr)", "isotope": "17O", "quadrupole_coupling_size_MHz": 2.79, "highest_NQR_line_MHz": 0.804}, "O5": {"Vzz_1e21_V_per_m2": -4.6, "asymmetry": 0.62, "Vzz_axis": "at 88° to its shortest bond (to Cr)", "isotope": "17O", "quadrupole_coupling_size_MHz": 2.85, "highest_NQR_line_MHz": 0.803}, "O6": {"Vzz_1e21_V_per_m2": -4.74, "asymmetry": 0.62, "Vzz_axis": "at 90° to its shortest bond (to Cr)", "isotope": "17O", "quadrupole_coupling_size_MHz": 2.94, "highest_NQR_line_MHz": 0.827}, "O7": {"Vzz_1e21_V_per_m2": -4.4, "asymmetry": 0.6, "Vzz_axis": "at 88° to its shortest bond (to Cr)", "isotope": "17O", "quadrupole_coupling_size_MHz": 2.72, "highest_NQR_line_MHz": 0.77}, "O8": {"Vzz_1e21_V_per_m2": -4.52, "asymmetry": 0.46, "Vzz_axis": "at 86° to its shortest bond (to Cr)", "isotope": "17O", "quadrupole_coupling_size_MHz": 2.8, "highest_NQR_line_MHz": 0.809}}}, "ground_state": {"method": "r²SCAN+U", "program": "dft", "energy_above_hull_meV_per_atom": 0, "magnetic_order": "ferromagnetic", "kind_of_order_is_decided_in_this_method": false}, "notes_on_the_results": {"notes": ["By Löwdin's projections, O3's p orbital along the axis of Vzz holds 1.71 electrons, and the two across it 1.56 each on average; O5's p orbital along the axis of Vzz holds 1.71 electrons, and the two across it 1.57 each on average; O6's p orbital along the axis of Vzz holds 1.71 electrons, and the two across it 1.57 each on average. These counts move charge from anions to cations, so they compare only between sites with like neighbours, and to about 0.03 electron. In our tests an imbalance of under 0.2 electron followed the gradient poorly.", "The remaining notes are on the crystal's structure and ground state.", "The magnetic order is undecided, since the lowest states are too close to rank with confidence.", "The gap depends on the order: in r²SCAN+U and on the same k-points, another state, with opposed spins and no net moment, has a gap that is 0.19 eV wider.", "The electrons with a U may settle in several states, and this is the lowest that a search found in this cell.", "In our tests on oxides of tetravalent or pentavalent Cr, so narrow a gap in r²SCAN with a U was typically a quarter of HSE06's. So it may be several times too narrow, though the only one that we could set against measurement was too wide."]}, "run_times": {"this_property": ["r²SCAN+U single point with electric field gradients (26 atoms, 128 k-points, spin-polarised): 87 s on 16 vCPUs (AMD EPYC).", "r²SCAN+U single point (26 atoms, 128 k-points, spin-polarised): 92 s on 16 vCPUs (AMD EPYC).", "Together these used 48 vCPU-minutes."]}}